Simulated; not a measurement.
{"material": "amorphous SiO₂/largely crystalline HfO₂ with an oxide layer of 75% Y and 25% Sr", "family": "dipole layers between amorphous silica and largely crystalline hafnia", "design": {"dopant": "Sr", "codopant": "Y", "share": 75}, "added_cations_1e14_per_cm2": {"Sr": 1.81, "Y": 5.44}, "method": "Learned potentials made this structure. NEP89 quenched the two films, and PET-MAD relaxed them, and then, with every mass set to 25 u, melted the middle of the stack at 5000 K, held it at 3200 K for 4.5 ps, cooled it to 1400 K in 9 ps and then to 100 K, and relaxed it. r²SCAN at 500 eV (PAW, Γ point, dipole correction) then relaxed it for up to 12 steps, towards 0.12 eV/Å. Atoms tagged 0 stayed where the potentials put them, and those tagged 2 moved as one body. The undoped stacks' and crystalline oxides' values were calculated beforehand in the DFT code, with the same PAW files. A threshold shift is the vacuum step of a blank, which is the same stack with a layer of HfO₂, less this stack's.", "check_against_measurements": "This method missed its check: for six elements, differences between mean shifts were 0.32 V off, where 0.25 was allowed and predicting no change gives 0.44. That supports a large change's direction, and not its size. The other quantities are unchecked. Measured with Sr alone, in other stacks: the most negative of five caps of unknown dose (Kirsch et al., Applied Physics Letters, 2008), whose shifts were 0.25 to 0.6 V in size (Sivasubramani et al., VLSI Symposium 2007). Measured with Y alone, in other stacks: −0.14 V for 0.1 nm of its oxide, and −0.22 V for 0.7 nm (Zheng et al., IEEE Transactions on Electron Devices, 2022).", "limits": "There is no silicon channel, gate metal or fixed charge, and the layer was put at the interface by hand. The potentials have no explicit long-range electrostatics. PET-MAD's energies favour large dipoles more than r²SCAN's do, so it probably exaggerates differences between layers. The slab's free faces can set its gap. The melt's height is fixed by an assumed volume for each oxide, which the added thickness mostly repeats.", "note": "This is one small glass. Its step scatters from glass to glass by 0.6 to 1.2 V, depending on the layer, so only the mean of many is a prediction. A state's shares are as the DFT code divides it among the atoms, and another division would give other shares.", "zero_of_the_shifts": "The blank only adds HfO₂ to HfO₂, which should shift nothing, yet its vacuum step lies 0.26 ± 0.05 V from that of the stack with no layer, for an unknown cause. So the zero of these shifts is unsure by about that much, and those from the blank were mostly more negative than the measured ones.", "threshold_shift_of_all_cells_V": {"mean": -0.587, "standard_error": 0.08, "cells": 128, "mean_from_the_stack_with_no_layer": -0.322}, "r2SCAN": {"vacuum_step_hafnia_less_silica_eV": -1.359, "slab_gap_eV": 4.38, "highest_filled_state_shares": {"Si": 0.03, "O": 0.95, "Hf": 0.01, "Sr": 0.01, "Y": 0.01}, "lowest_empty_state_shares": {"Si": 0.0, "O": 0.39, "Hf": 0.6, "Sr": 0.0, "Y": 0.0}, "threshold_shift_V": 0.092, "largest_force_left_eV_per_angstrom": 0.102, "dopants": {"Sr": {"effective_coordination_number": 5.53, "oxygen_bond_angstrom": 2.493, "share_of_its_oxygens_on_Si": 0.7, "share_of_its_oxygens_on_Hf": 0.4}, "Y": {"effective_coordination_number": 5.05, "oxygen_bond_angstrom": 2.278, "share_of_its_oxygens_on_Si": 0.72, "share_of_its_oxygens_on_Hf": 0.36}}, "Si_O_Si_bridges": 39, "oxygens_on_one_Si": 18, "O_O_bonds": 0}, "structure_from_the_learned_potentials": {"cell_angstrom": [10.5, 10.5, 29.0], "elements": "Si O Si O O O O O O Si O O Si O O O Si O O O Si O O O Si O O O O O Si O Si Si Si Si Si Si O O O O O Si Si O O O Si O O Si O Si Si O O Si O Si O O O O Si O O O O O Si O O O O Hf O O O O Hf O O Hf O Hf Hf O O O O O Hf O Hf O Hf O Hf Hf Hf O Hf O Hf O Hf O Hf O O Hf O O Hf O Hf O O O O O O Hf Hf Hf Hf O O O O Hf O O O O O O O O O Hf O O Sr Sr Y O O Y O O O Y O O Y Y O O Y O O", "tags": "1101011001111011100000001111101011110001110010010010100110011011100100011222211212221212111121121112121222112221121122111211122112222222111122121111111111111111111", "positions_angstrom": [[8.348, 2.652, 11.498], [7.725, 1.951, 12.876], [9.562, 9.841, 6.375], [0.726, 9.177, 12.051], [8.583, 8.67, 5.767], [1.273, 3.125, 12.462], [2.729, 9.101, 10.238], [3.155, 3.699, 7.93], [9.185, 4.072, 5.67], [4.58, 3.503, 15.106], [1.757, 0.954, 11.226], [8.432, 4.228, 11.684], [6.153, 8.124, 9.244], [2.905, 9.26, 7.662], [5.31, 9.627, 9.305], [5.609, 3.647, 9.373], [3.812, 8.957, 8.988], [1.441, 1.63, 7.365], [7.373, 2.01, 5.849], [2.531, 6.176, 7.38], [7.741, 3.559, 6.301], [5.068, 5.57, 7.659], [2.299, 7.861, 5.439], [6.284, 1.317, 8.121], [2.788, 8.379, 15.593], [1.253, 2.966, 9.673], [6.862, 7.517, 10.518], [5.481, 5.114, 11.696], [7.848, 0.58, 15.09], [8.574, 0.166, 7.392], [7.557, 0.442, 13.483], [7.752, 3.458, 7.956], [4.597, 9.356, 13.412], [6.758, 2.63, 8.943], [4.731, 4.21, 10.595], [7.133, 5.019, 15.665], [7.122, 0.737, 6.864], [2.515, 6.272, 5.762], [0.587, 4.054, 7.385], [0.262, 2.232, 16.333], [4.024, 2.967, 11.309], [3.595, 5.223, 9.875], [2.121, 0.061, 5.461], [1.067, 1.28, 5.796], [9.83, 8.986, 12.973], [4.037, 5.784, 5.285], [10.129, 0.573, 5.462], [4.571, 7.505, 8.945], [3.575, 5.255, 8.214], [0.416, 9.106, 6.886], [8.015, 5.33, 14.311], [7.108, 8.424, 6.466], [8.592, 10.024, 12.63], [5.492, 5.781, 6.099], [1.964, 9.177, 6.336], [9.796, 1.959, 11.205], [5.988, 10.296, 13.526], [1.657, 3.068, 8.102], [7.347, 8.009, 8.025], [0.847, 2.351, 11.114], [4.935, 7.9, 12.962], [6.373, 9.893, 6.306], [3.897, 9.595, 14.949], [3.419, 4.044, 14.095], [2.082, 9.891, 11.489], [0.985, 2.749, 5.087], [1.237, 5.369, 5.214], [7.443, 2.107, 10.289], [6.233, 7.219, 5.833], [6.572, 4.59, 5.773], [0.334, 4.105, 5.784], [1.413, 8.756, 16.475], [10.249, 9.664, 18.519], [2.359, 8.211, 22.092], [0.596, 3.278, 23.907], [4.108, 7.097, 22.379], [5.853, 5.691, 21.893], [0.586, 1.387, 20.089], [4.214, 1.602, 20.184], [7.612, 0.471, 23.844], [5.963, 0.19, 19.587], [4.104, 3.282, 23.906], [0.602, 0.469, 23.85], [4.102, 1.846, 22.381], [3.895, 3.364, 16.538], [0.608, 7.094, 22.386], [9.38, 5.448, 19.764], [7.6, 3.28, 23.903], [7.455, 6.331, 16.543], [9.192, 7.488, 12.948], [10.202, 9.248, 14.519], [9.461, 6.87, 18.213], [9.35, 4.43, 23.48], [7.663, 9.495, 19.583], [5.855, 5.397, 19.819], [2.346, 0.434, 21.895], [9.206, 0.305, 19.764], [2.473, 1.442, 18.223], [7.627, 3.003, 18.376], [2.35, 4.429, 23.481], [2.573, 0.304, 19.825], [5.852, 2.962, 22.086], [0.737, 7.916, 18.377], [4.1, 5.721, 23.847], [0.598, 1.844, 22.378], [4.114, 8.53, 23.907], [7.499, 7.846, 18.164], [0.595, 6.887, 20.238], [5.853, 4.431, 23.475], [7.607, 8.53, 23.905], [5.858, 8.214, 22.084], [4.095, 8.025, 18.626], [7.749, 3.607, 16.258], [9.351, 5.69, 21.9], [2.26, 5.34, 19.849], [2.182, 3.958, 18.241], [9.361, 9.682, 23.476], [9.361, 8.212, 22.092], [4.033, 4.299, 19.984], [0.552, 4.251, 20.096], [5.78, 9.336, 17.843], [0.612, 8.527, 23.913], [5.738, 6.809, 18.418], [4.054, 2.913, 18.479], [0.596, 2.73, 18.351], [7.603, 1.846, 22.374], [5.861, 9.679, 23.476], [7.641, 6.808, 20.153], [5.846, 1.48, 17.944], [5.855, 0.437, 21.893], [7.599, 5.723, 23.852], [7.608, 7.097, 22.38], [4.104, 0.471, 23.849], [2.349, 2.958, 22.095], [9.356, 0.437, 21.889], [2.344, 5.686, 21.897], [3.369, 10.131, 12.55], [5.843, 4.003, 18.293], [4.028, 6.804, 20.286], [2.237, 9.011, 19.116], [0.602, 5.719, 23.857], [2.359, 9.68, 23.481], [7.532, 1.6, 20.169], [9.35, 2.964, 22.087], [3.376, 6.139, 12.582], [2.414, 5.364, 16.108], [9.671, 3.594, 14.99], [4.967, 2.001, 14.643], [4.35, 9.606, 19.966], [9.832, 10.441, 16.35], [3.823, 7.745, 16.644], [0.075, 5.365, 15.508], [9.0, 1.394, 18.085], [9.28, 7.096, 15.251], [7.652, 4.296, 19.966], [2.417, 7.332, 14.45], [5.807, 0.276, 16.046], [3.205, 2.128, 12.942], [2.298, 6.578, 18.256], [8.403, 8.794, 16.62], [7.413, 6.114, 12.076], [9.448, 3.977, 18.234], [5.615, 4.756, 15.19]]}, "structure_after_r2SCAN": {"cell_angstrom": [10.5, 10.5, 29.0], "elements": "Si O Si O O O O O O Si O O Si O O O Si O O O Si O O O Si O O O O O Si O Si Si Si Si Si Si O O O O O Si Si O O O Si O O Si O Si Si O O Si O Si O O O O Si O O O O O Si O O O O Hf O O O O Hf O O Hf O Hf Hf O O O O O Hf O Hf O Hf O Hf Hf Hf O Hf O Hf O Hf O Hf O O Hf O O Hf O Hf O O O O O O Hf Hf Hf Hf O O O O Hf O O O O O O O O O Hf O O Sr Sr Y O O Y O O O Y O O Y Y O O Y O O", "tags": "1101011001111011100000001111101011110001110010010010100110011011100100011222211212221212111121121112121222112221121122111211122112222222111122121111111111111111111", "positions_angstrom": [[8.415, 2.706, 11.371], [7.916, 2.08, 12.819], [9.562, 9.841, 6.375], [0.821, 9.259, 11.868], [8.583, 8.67, 5.767], [1.126, 3.068, 12.552], [2.826, 9.149, 10.198], [3.155, 3.699, 7.93], [9.185, 4.072, 5.67], [4.858, 3.676, 14.822], [1.819, 1.054, 11.158], [8.543, 4.284, 11.443], [6.19, 8.154, 9.242], [2.905, 9.26, 7.662], [5.362, 9.656, 9.231], [5.565, 3.628, 9.314], [3.87, 8.978, 8.943], [1.441, 1.63, 7.365], [7.373, 2.01, 5.849], [2.531, 6.176, 7.38], [7.741, 3.559, 6.301], [5.068, 5.57, 7.659], [2.299, 7.861, 5.439], [6.284, 1.317, 8.121], [3.006, 8.544, 15.37], [1.298, 3.069, 9.688], [6.918, 7.588, 10.514], [5.583, 5.131, 11.593], [7.998, 0.601, 14.936], [8.574, 0.166, 7.392], [7.709, 0.544, 13.335], [7.752, 3.458, 7.956], [4.75, 9.531, 13.233], [6.741, 2.634, 8.927], [4.755, 4.219, 10.563], [7.501, 5.043, 15.393], [7.122, 0.737, 6.864], [2.515, 6.272, 5.762], [0.587, 4.054, 7.385], [0.6, 2.334, 16.045], [3.99, 3.007, 11.267], [3.61, 5.251, 9.866], [2.121, 0.061, 5.461], [1.067, 1.28, 5.796], [9.938, 9.082, 12.783], [4.037, 5.784, 5.285], [10.129, 0.573, 5.462], [4.613, 7.519, 8.97], [3.575, 5.255, 8.214], [0.416, 9.106, 6.886], [8.441, 5.352, 14.074], [7.108, 8.424, 6.466], [8.716, 10.133, 12.448], [5.492, 5.781, 6.099], [1.964, 9.177, 6.336], [9.816, 1.962, 11.005], [6.131, 10.463, 13.315], [1.657, 3.068, 8.102], [7.347, 8.009, 8.025], [0.847, 2.39, 11.084], [5.085, 8.077, 12.793], [6.373, 9.893, 6.306], [4.066, 9.793, 14.769], [3.627, 4.22, 13.889], [2.179, 9.999, 11.394], [0.985, 2.749, 5.087], [1.237, 5.369, 5.214], [7.392, 2.113, 10.29], [6.233, 7.219, 5.833], [6.572, 4.59, 5.773], [0.334, 4.105, 5.784], [1.634, 8.891, 16.246], [10.53, 9.773, 18.297], [2.695, 8.355, 21.831], [0.932, 3.421, 23.646], [4.444, 7.241, 22.118], [6.189, 5.834, 21.632], [0.926, 1.524, 19.799], [4.537, 1.756, 19.934], [7.948, 0.614, 23.583], [6.267, 0.335, 19.347], [4.44, 3.425, 23.644], [0.938, 0.612, 23.589], [4.437, 1.99, 22.12], [4.298, 3.669, 16.312], [0.944, 7.238, 22.124], [9.726, 5.562, 19.509], [7.936, 3.424, 23.642], [7.766, 6.368, 16.277], [9.32, 7.584, 12.771], [10.387, 9.365, 14.297], [9.793, 6.963, 17.946], [9.686, 4.574, 23.219], [7.966, 9.644, 19.312], [6.193, 5.542, 19.559], [2.682, 0.578, 21.634], [9.515, 0.447, 19.512], [2.853, 1.574, 17.924], [7.974, 3.138, 18.116], [2.686, 4.573, 23.22], [2.901, 0.464, 19.557], [6.188, 3.106, 21.824], [1.04, 8.054, 18.147], [4.436, 5.865, 23.586], [0.934, 1.988, 22.117], [4.45, 8.673, 23.646], [7.813, 7.959, 17.931], [0.923, 7.032, 19.991], [6.189, 4.575, 23.214], [7.943, 8.674, 23.644], [6.194, 8.358, 21.823], [4.403, 8.174, 18.377], [8.1, 3.647, 16.006], [9.687, 5.834, 21.639], [2.587, 5.473, 19.597], [2.499, 4.093, 17.982], [9.697, 9.826, 23.215], [9.697, 8.356, 21.831], [4.368, 4.446, 19.721], [0.891, 4.386, 19.86], [6.053, 9.478, 17.603], [0.948, 8.67, 23.652], [6.046, 6.943, 18.144], [4.401, 3.077, 18.217], [0.935, 2.847, 18.048], [7.939, 1.99, 22.113], [6.196, 9.823, 23.214], [7.971, 6.951, 19.887], [6.125, 1.631, 17.708], [6.191, 0.581, 21.632], [7.935, 5.866, 23.591], [7.944, 7.241, 22.119], [4.44, 0.614, 23.588], [2.685, 3.102, 21.834], [9.692, 0.58, 21.628], [2.68, 5.83, 21.636], [3.478, 10.283, 12.42], [6.202, 4.147, 18.057], [4.367, 6.95, 20.03], [2.553, 9.186, 18.823], [0.938, 5.863, 23.596], [2.695, 9.823, 23.22], [7.855, 1.744, 19.912], [9.686, 3.108, 21.826], [3.535, 6.381, 12.323], [2.729, 5.556, 15.884], [10.103, 3.688, 14.58], [5.07, 2.117, 14.432], [4.656, 9.751, 19.732], [10.069, 10.542, 16.128], [4.071, 7.905, 16.389], [0.443, 5.447, 15.216], [9.318, 1.513, 17.822], [9.601, 7.162, 15.058], [8.0, 4.442, 19.711], [2.609, 7.532, 14.208], [5.972, 0.419, 15.853], [3.229, 2.218, 12.95], [2.62, 6.729, 18.028], [8.721, 8.85, 16.401], [7.552, 6.132, 11.971], [9.798, 4.092, 17.991], [6.024, 4.804, 14.756]]}, "run_times": ["melt and quench of 2 cells with the learned potential PET-MAD, 64 runs (163 atoms): 2,223 to 6,086 s each on 4 vCPUs (AMD EPYC, Intel Xeon).", "r²SCAN relaxation, 128 runs (163 atoms): 107 to 1,267 s each on 16 vCPUs (AMD EPYC, Intel Xeon).", "HSE06 single point, 4 runs (163 atoms): 440 to 743 s each on 16 vCPUs (AMD EPYC)."]}